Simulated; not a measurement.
{"material": "GaN with Ti on 12.5% of the cation sites and compensating vacancies on 4.17% of the cation sites, stress-free", "wanted": "its permittivity, stiffness and piezoelectric constants", "series": ["Wurtzites with 6 Ti on cation sites and 2 cation vacancies, in a cell of 48 formula units, stress-free: the host changes", "GaN with 6 X on cation sites and 2 cation vacancies, in a cell of 48 formula units, stress-free: the element X changes", "GaN with 3n Ti on cation sites and n cation vacancies, in a cell of 48 formula units, stress-free: the number n changes"], "method": "Plane-wave PAW DFT in our DFT code, at 0 K, in a neutral periodic cell of 48 formula units, Ga40Ti6N48, with a smooth cutoff centred at 570 eV (510 in HSE06). Structures were searched with the learned potential PET-MAD, and relaxed on the forces of r²SCAN+rVV10. The cations are in one fixed quasi-random arrangement. Vacancies and guest anions are on the lowest sites that a search of the stress-free phase found. The cell's a and c are relaxed, and it keeps its hexagonal shape. Values in r²SCAN, PBEsol, LDA and HSE06 are each relaxed again in that functional, on its own lattice. Gaps are between the last filled and the first empty level on four k-points that include Γ, after a search for lower electronic states. Optical permittivities and Born charges are by perturbation theory, on k-points that our DFT code refines. The ions' harmonic response, the stiffness and the Berry phases are by finite differences on a shifted 2×2×2 k-mesh, and in HSE06 on those four points.", "definitions": "Permittivities are relative and at fixed strain, stiffnesses are at fixed field, and piezoelectric constants are the proper ones. All are those of one domain, with no part from moving walls, hopping defects or a change of phase. Axis 3 is c, from a cation to the anion that it bonds along c, and the tensors are averaged about it. d33f = e33/C33 and e31f = e31 − e33·C13/C33 are a clamped film's, kt² = e33²/(e33² + ε₀·ε33·C33), and the sound speed is the longitudinal one at open circuit. The effective polar frequency is that at which one vibration with all the Born charges' strength would give the ions' part of the permittivity. The shifts are means along axis 3, for a field or a strain along it, and linearity is tested only there. Coordinations are Hoppe's effective ones.", "known_errors": ["Mean errors of r²SCAN+rVV10 against measurements at room temperature, with marks that were set beforehand: undoped wurtzites' stiffness, 5% on 15 values (mark 10%); undoped wurtzites' piezoelectric constants, 17% on 6 values (mark 20%); undoped wurtzites' static permittivity, 8% on 5 values (mark 15%); d33 in wurtzite alloys other than AlScN, 57% on 4 values (mark 30%), which misses; their gain in d33, 37% on 6 changes with doping (mark 50%); wurtzites' optical permittivity, 12% on 11 values (mark 10%) and 37% on 5 changes with doping (mark 50%), which misses.", "For GaN alone, the sizes were off by these amounts: static permittivity +0 to +1% (2 values); stiffness −2 to +5% (5 values); optical permittivity +1% (1 value).", "Most alloys' measured values are films' or resonators', and laboratories differ by up to about half, so that error may not all be the method's. Strained films, GaN's piezoelectric constants and hosts other than AlN, GaN and ZnO weren't checked against measurements.", "Against denser k-meshes, in three alloys, the semilocal permittivities, stiffnesses and e33 moved by 0.2% at most, and the shears' e by under 2%.", "In 8 polar cells VASP, along our DFT code's patterns of shifts, differed on average by 12.6% in the ions' part of ε33, 1.2% in e33 and 0.3% in C33.", "In 12 nitride alloys, the standard deviation between two or three quasi-random arrangements was 0 to 8% in e33, 1 to 12% in d33f and 0 to 5% in ε33."], "phases": {"wurtzite": {"static_permittivity_33": {"r²SCAN+rVV10": 11.49, "r²SCAN": 11.54, "PBEsol": 12.18, "LDA": 11.77, "HSE06": 11.15}, "static_permittivity_11": {"r²SCAN+rVV10": 10.31, "r²SCAN": 10.37, "PBEsol": 10.93, "LDA": 10.59, "HSE06": 10.0}, "optical_permittivity_33": {"r²SCAN+rVV10": 5.82, "r²SCAN": 5.8, "PBEsol": 6.32, "LDA": 6.19, "HSE06": 5.43}, "optical_permittivity_11": {"r²SCAN+rVV10": 5.66, "r²SCAN": 5.65, "PBEsol": 6.14, "LDA": 6.02, "HSE06": 5.3}, "e33_C_per_m2": {"r²SCAN+rVV10": 0.98, "r²SCAN": 0.9, "PBEsol": 0.94, "LDA": 1.02, "HSE06": 0.93}, "e31_C_per_m2": {"r²SCAN+rVV10": -0.34, "r²SCAN": -0.31, "PBEsol": -0.33, "LDA": -0.36, "HSE06": -0.3}, "e15_C_per_m2": {"r²SCAN+rVV10": -0.25, "r²SCAN": -0.22, "PBEsol": -0.23, "LDA": -0.26, "HSE06": -0.22}, "d33_pm_per_V": {"r²SCAN+rVV10": 4.1, "r²SCAN": 3.8, "PBEsol": 4.3, "LDA": 4.4, "HSE06": 3.8}, "d31_pm_per_V": {"r²SCAN+rVV10": -1.7, "r²SCAN": -1.5, "PBEsol": -1.8, "LDA": -1.8, "HSE06": -1.5}, "d15_pm_per_V": {"r²SCAN+rVV10": -3.0, "r²SCAN": -2.6, "PBEsol": -3.0, "LDA": -3.2, "HSE06": -2.6}, "d33f_pm_per_V": {"r²SCAN+rVV10": 3.07, "r²SCAN": 2.83, "PBEsol": 3.14, "LDA": 3.18, "HSE06": 2.88}, "e31f_C_per_m2": {"r²SCAN+rVV10": -0.65, "r²SCAN": -0.58, "PBEsol": -0.63, "LDA": -0.69, "HSE06": -0.59}, "thickness_coupling_kt2_percent": {"r²SCAN+rVV10": 2.9, "r²SCAN": 2.4, "PBEsol": 2.7, "LDA": 3.0, "HSE06": 2.6}, "C33_GPa": {"r²SCAN+rVV10": 320, "r²SCAN": 318, "PBEsol": 301, "LDA": 319, "HSE06": 322}, "C11_GPa": {"r²SCAN+rVV10": 317, "r²SCAN": 314, "PBEsol": 298, "LDA": 316, "HSE06": 321}, "C12_GPa": {"r²SCAN+rVV10": 130, "r²SCAN": 126, "PBEsol": 123, "LDA": 132, "HSE06": 128}, "C13_GPa": {"r²SCAN+rVV10": 101, "r²SCAN": 98, "PBEsol": 96, "LDA": 104, "HSE06": 99}, "C44_GPa": {"r²SCAN+rVV10": 83, "r²SCAN": 83, "PBEsol": 77, "LDA": 81, "HSE06": 86}, "sound_speed_along_c_km_per_s": {"r²SCAN+rVV10": 7.61, "r²SCAN": 7.61, "PBEsol": 7.4, "LDA": 7.53, "HSE06": 7.65}, "gap_eV": {"r²SCAN+rVV10": 1.91, "r²SCAN": 1.9, "PBEsol": 1.48, "LDA": 1.67, "HSE06": 2.78}, "lattice_constants_A": {"r²SCAN+rVV10": [3.196, 5.166], "r²SCAN": [3.203, 5.178], "PBEsol": [3.2, 5.176], "LDA": [3.171, 5.131], "HSE06": [3.203, 5.172]}, "what_explains_them_in_r²SCAN+rVV10": {"c_over_a": 1.616, "mean_u": 0.3784, "least_and_most_buckling_of_a_column_A": [0.49, 0.7], "volume_per_cation_site_A3": 22.85, "density_g_per_cm3": 5.676, "by_element": {"Ga": {"coordination": 4.0, "bond_A": 1.944, "bader_charge_e": 1.67, "born_charge_11_33_e": [2.71, 2.83], "shift_against_N_pm_per_MV_per_cm": 0.26, "shift_against_N_pm_per_percent_of_strain": 0.85}, "Ti": {"coordination": 3.8, "bond_A": 1.908, "bader_charge_e": 2.03, "born_charge_11_33_e": [3.32, 3.56], "shift_against_N_pm_per_MV_per_cm": 0.23, "shift_against_N_pm_per_percent_of_strain": 1.6}, "N": {"coordination": 3.8, "bond_A": 1.939, "bader_charge_e": -1.64, "born_charge_11_33_e": [-2.67, -2.8]}}, "largest_shear_stress_that_the_held_shape_leaves_GPa": 0.2, "vacancies'_and_guest_anions'_sites": [{"what": "cation vacancy", "bonded_sites": ["N", "N", "N", "N"], "nearest_dopant_A": 3.2, "nearest_vacancy_A": 5.5}, {"what": "cation vacancy", "bonded_sites": ["N", "N", "N", "N"], "nearest_dopant_A": 3.2, "nearest_vacancy_A": 5.5}], "effective_polar_frequency_11_33_per_cm": [549, 519], "ions'_part_of_the_permittivity_33": {"linear": 5.67, "between fields of ±1 MV/cm": 5.67}, "with_the_ions_clamped": {"e33_C_per_m2": -0.92, "C33_GPa": 434}, "ions'_part_of_e33_C_per_m2": {"linear": 1.9, "between strains of ±0.5%": 1.9}}}}, "changes": {"from": "GaN, stress-free", "the wurtzite phase's static permittivity along c": {"r²SCAN+rVV10": 0.95, "r²SCAN": 0.91, "PBEsol": 0.99, "LDA": 1.07, "HSE06": 0.87, "methods_agree_on_the_sign": "yes"}, "the wurtzite phase's e33, in C/m²": {"r²SCAN+rVV10": 0.19, "r²SCAN": 0.17, "PBEsol": 0.19, "LDA": 0.21, "HSE06": 0.16, "methods_agree_on_the_sign": "yes"}, "the wurtzite phase's d33 with its plane clamped, in pm/V": {"r²SCAN+rVV10": 1.11, "r²SCAN": 1.01, "PBEsol": 1.18, "LDA": 1.2, "HSE06": 0.96, "methods_agree_on_the_sign": "yes"}, "the wurtzite phase's thickness coupling kt², in %": {"r²SCAN+rVV10": 1.3, "r²SCAN": 1.0, "PBEsol": 1.2, "LDA": 1.3, "HSE06": 1.0, "methods_agree_on_the_sign": "yes"}, "the wurtzite phase's C33, in GPa": {"r²SCAN+rVV10": -84, "r²SCAN": -81, "PBEsol": -81, "LDA": -90, "HSE06": -79, "methods_agree_on_the_sign": "yes"}}, "r²SCAN+rVV10_structure_of_the_wurtzite_phase": {"cell_A": [[9.588, 0.0, 0.0], [0.0, 11.071, 0.0], [0.0, 0.0, 10.332]], "fractional_positions": {"Ga": "0.9999 0.0003 0.0013; 0.1658 0.2498 0.0012; 0.0012 0.1643 0.2537; 0.1672 0.4162 0.2507; 0.0021 0.9984 0.5010; 0.1637 0.2503 0.4984; 0.9996 0.1658 0.7498; 0.1597 0.4145 0.7502; 0.9999 0.5011 0.9995; 0.1650 0.7504 0.9981; 0.0040 0.6689 0.2585; 0.1669 0.9153 0.2519; 0.9949 0.5041 0.4967; 0.9997 0.6662 0.7461; 0.1644 0.9164 0.7516; 0.3327 0.0002 0.0009; 0.5000 0.2485 0.0016; 0.3330 0.1667 0.2505; 0.4983 0.4167 0.2558; 0.5012 0.2492 0.4992; 0.3318 0.1672 0.7517; 0.3320 0.4993 0.0003; 0.5005 0.7512 0.9989; 0.3299 0.6675 0.2525; 0.4998 0.9180 0.2494; 0.5006 0.7489 0.4961; 0.5019 0.9193 0.7506; 0.6677 0.9995 0.0010; 0.8339 0.2490 0.9997; 0.6654 0.1655 0.2514; 0.6695 0.9989 0.4997; 0.8325 0.2497 0.4994; 0.6700 0.1647 0.7510; 0.8323 0.4162 0.7492; 0.6666 0.5003 0.9969; 0.8351 0.7507 0.9992; 0.8350 0.9178 0.2527; 0.8393 0.7489 0.4975; 0.6688 0.6668 0.7488; 0.8342 0.9153 0.7498", "Ti": "0.3296 0.9976 0.4993; 0.5033 0.4166 0.7452; 0.3340 0.5012 0.4958; 0.3307 0.6707 0.7448; 0.8354 0.4154 0.2512; 0.6672 0.6703 0.2513", "N": "0.0003 0.9999 0.1890; 0.1662 0.2494 0.1900; 0.9990 0.1651 0.4412; 0.1646 0.4162 0.4389; 0.9999 0.9996 0.6902; 0.1665 0.2495 0.6885; 0.0002 0.1667 0.9389; 0.1660 0.4163 0.9383; 0.0018 0.5003 0.1878; 0.1670 0.7505 0.1873; 0.9911 0.6619 0.4373; 0.1707 0.9338 0.4348; 0.9973 0.4988 0.6878; 0.1704 0.7491 0.7113; 0.9987 0.6660 0.9381; 0.1664 0.9184 0.9410; 0.3340 0.0007 0.1887; 0.5000 0.2499 0.1895; 0.3324 0.1653 0.4407; 0.4807 0.4076 0.4382; 0.3320 0.0007 0.6902; 0.5020 0.2474 0.6908; 0.3329 0.1671 0.9396; 0.4990 0.4153 0.9371; 0.3327 0.5000 0.1872; 0.4980 0.7519 0.1870; 0.3501 0.6561 0.4343; 0.4990 0.9195 0.4385; 0.3307 0.4999 0.6909; 0.5011 0.7531 0.6880; 0.3346 0.6663 0.9368; 0.5000 0.9178 0.9386; 0.6672 0.9997 0.1896; 0.8335 0.2473 0.1889; 0.6661 0.1651 0.4397; 0.8489 0.4045 0.4244; 0.6679 0.9997 0.6889; 0.8335 0.2496 0.6891; 0.6668 0.1661 0.9397; 0.8341 0.4156 0.9412; 0.6641 0.4993 0.1895; 0.8352 0.7520 0.1874; 0.6680 0.6908 0.4237; 0.8361 0.9193 0.4402; 0.6622 0.4982 0.7100; 0.8330 0.7499 0.6883; 0.6670 0.6683 0.9403; 0.8337 0.9172 0.9387"}}, "run_times": ["one phase's search with PET-MAD, and its r²SCAN+rVV10 relaxations in our DFT code, 2 runs (94 atoms): 541 to 940 s each on 8 vCPUs (AMD EPYC).", "r²SCAN+rVV10 relaxations and responses to fields and strains, for 1 phase, in our DFT code (94 atoms): 127 s on one H200.", "the phases relaxed again in r²SCAN, in our DFT code, with steps from PET-MAD (94 atoms): 74 s on 8 vCPUs (AMD EPYC).", "r²SCAN relaxations and responses to fields and strains, for 1 phase, in our DFT code (94 atoms): 82 s on one H200.", "the phases relaxed again in PBEsol, in our DFT code, with steps from PET-MAD (94 atoms): 50 s on 8 vCPUs (AMD EPYC).", "PBEsol relaxations and responses to fields and strains, for 1 phase, in our DFT code (94 atoms): 60 s on one H200.", "the phases relaxed again in LDA, in our DFT code, with steps from PET-MAD (94 atoms): 39 s on 8 vCPUs (AMD EPYC).", "LDA relaxations and responses to fields and strains, for 1 phase, in our DFT code (94 atoms): 64 s on one H200.", "HSE06 relaxations and responses to fields and strains, for 1 phase, in our DFT code (94 atoms): 190 s on one H200."]}